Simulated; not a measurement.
{"formula": "Tl3NpTi2Te6", "space_group": "C2/m", "property": "electric field gradients and quadrupole couplings", "method": {"name": "r²SCAN+rVV10", "program": "dft", "known_error": "In our tests on 74 crystals, none a known magnet or with a U, 83 quadrupole couplings lay typically 10% from the measured ones, but small ones can be far off, and in four salts with nearly degenerate d orbitals Fe's Mössbauer splittings were mostly 1.6 to 3 times too large."}, "notes": ["The gradients are for atoms at rest. Vzz is the tensor's principal value of largest size. A coupling is the size of eQVzz/h, for the isotope's tabulated quadrupole moment Q (Stone, IAEA, INDC(NDS)-0833, 2021). A site's number counts its element's sites in the structure's order.", "Spin–orbit coupling is left out, which can move the gradients at and beside Tl, Np and Te. In our tests it moved some heavy elements' by next to nothing, and Bi's in Bi₂Se₃ by over half.", "We haven't compared a gradient at Tl1 and Tl2 with measurement, so the known error doesn't cover it.", "The gradients are those of the magnetic state, whose order, uneven filling of the orbitals or slight distortion can give a site a gradient or an asymmetry that the structure's symmetry forbids. Where it makes a site's atoms differ, the largest is given. An NQR line leaves out the hyperfine field of that order, which would split it.", "The remaining notes are on the crystal's structure and ground state.", "A partly filled 5f shell has several states in r²SCAN, and a calculation can end in one that is up to 0.1 eV per atom above the lowest, with another gap and another ranking of the magnetic orders. In our tests, r²SCAN's volumes for metals with moments on uranium, plutonium or americium ran from 6% too small to 15% too large.", "The ground state's moments on neptunium are the spins alone, without the orbital moments that spin–orbit coupling brings. The real moments on neptunium, and their order, may be quite different, and in many such metals they vanish.", "DFT can miss strong correlation in the 5f bands of neptunium, so the real states at the Fermi level may be quite different.", "r²SCAN+rVV10 can give a metal moments that are too large, or that the real one lacks, and can choose the wrong order."], "caution": "Some of these results are doubtful; see the notes after them.", "structure": {"cell": {"a": 7.358, "b": 12.729, "c": 8.359, "beta": 106.29}, "sites": [["Tl", "2a", 0, 0, 0], ["Tl", "4g", 0, 0.3453, 0], ["Np", "2d", 0, 0.5, 0.5], ["Ti", "4h", 0, 0.1699, 0.5], ["Te", "4i", 0.2025, 0, 0.6958], ["Te", "8j", 0.2526, 0.3223, 0.7096]], "relaxed_in": "r²SCAN+rVV10", "starting_structure": "a calculated one from the Alexandria database"}, "values": {"sites": {"Tl1": {"Vzz_1e21_V_per_m2": -10.9, "asymmetry": 0.07}, "Tl2": {"Vzz_1e21_V_per_m2": -6.86, "asymmetry": 0.82}, "Np": {"Vzz_1e21_V_per_m2": null}, "Ti": {"Vzz_1e21_V_per_m2": 6.14, "asymmetry": 0.03, "Vzz_axis": "towards a neighbouring Te", "isotope": "49Ti", "quadrupole_coupling_size_MHz": 36.7, "highest_NQR_line_MHz": 7.86}, "Te1": {"Vzz_1e21_V_per_m2": -4.98, "asymmetry": 0.4}, "Te2": {"Vzz_1e21_V_per_m2": -8.58, "asymmetry": 0.5}}}, "ground_state": {"method": "r²SCAN+rVV10", "program": "dft", "energy_above_hull_meV_per_atom": 42, "magnetic_order": "antiferromagnetic"}, "notes_on_the_results": {"notes": ["In 10²¹ V/m², Vzz comes out as −7.69 (asymmetry 0.19) at Np. That isn't given as a value, since the f shell may be partly filled, and this calculation can't be relied on for which of its orbitals are filled.", "At Tl1, Tl2, Te1 and Te2, a coarser mesh of k-points may change the gradient by up to a quarter, or by 0.04 × 10²¹ V/m² where it is small.", "Where the asymmetry is near 1, Vzz's sign and axis say little.", "The remaining notes are on the crystal's structure and ground state.", "Against the structure on which the magnetic orders were first compared, the lowest one's relaxation strains the crystal by up to 1.3%.", "The ground state's bands, in r²SCAN+rVV10, touch or overlap only slightly, and that functional can close a real gap.", "Spin–orbit coupling takes the ground state's density of states at the Fermi level from 0.03 to 0.06 per eV per atom."]}, "run_times": {"this_property": ["r²SCAN+rVV10 single point with electric field gradients, 2 runs (24 atoms, spin-polarised): 6.8 min (126 k-points) and 11 min (252 k-points) on 16 vCPUs (Intel Xeon)."]}}